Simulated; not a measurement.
{"formula": "ZnGe2Cl6", "space_group": "C2/c", "property": "refractive index and optical absorption", "method": {"name": "r²SCAN+rVV10 by independent particles, moved to HSE06's gap, without excitons, local fields, phonons or spin–orbit coupling", "program": "dft", "known_error": "In our tests on 54 crystals with direct gaps over 1.2 eV, it missed the refractive index measured below the gap by 3% on average, while Abbe numbers were about a quarter too high, and absorption near the edge was often only half the measured."}, "notes": ["Local fields would lower the index and the absorption most for light polarised perpendicular to its chains.", "The onsets share the error of HSE06's gap. In our tests on 31 oxides and halides of Zn, Cd, Ga, In, Ge, Sn or Sb, HSE06's gap was nearly always narrower than the measured one, by 0.55 eV on average.", "If this is a halide perovskite, its gap with the coupling is far too narrow: in our tests by 0.5 eV with germanium, and in static cubic cells by 1.1 to 2.1 with tin and 1.5 with lead.", "Coordinates of k are in the reciprocal axes of the conventional cell.", "The remaining notes are on the crystal's structure and ground state.", "The gap of a halide in r²SCAN+rVV10 is typically 25 to 35% too narrow, by our tests."], "values": {"refractive_index_at_long_wavelengths": 1.97, "electronic_permittivity": 3.9, "refractive_index_at_589_nm": 2.04, "refractive_index_at_589_nm_by_polarisation": {"at 56° from c": 2.02, "along b": 2.02, "at 23° from a": 2.08}, "birefringence_at_long_wavelengths": 0.052, "birefringence_at_589_nm": 0.057, "abbe_number": 20, "onset_of_direct_absorption_at_1_per_μm_eV": 4.01, "onset_above_band_gap_eV": 0.05, "onset_of_direct_absorption_at_10_per_μm_eV": 4.22, "direct_absorption_at_589_nm_per_μm": 0, "efficiency_of_an_ideal_solar_cell_0.5_μm_thick_by_direct_absorption_percent": 0.0}, "structure": {"cell": {"a": 11.85, "b": 16.754, "c": 5.599, "beta": 122.26}, "sites": [["Zn", "4e", 0, 0.1861, 0.25], ["Ge", "8f", 0.1438, 0.4004, 0.1533], ["Cl", "8f", 0.1163, 0.1019, 0.628], ["Cl", "8f", 0.128, 0.2552, 0.1317], ["Cl", "8f", 0.1609, 0.4113, 0.5822]], "relaxed_in": "r²SCAN+rVV10", "starting_structure": "a calculated one from the Alexandria database"}, "ground_state": {"method": "r²SCAN+rVV10", "program": "dft", "energy_above_hull_meV_per_atom": 36, "magnetic_order": "none"}, "notes_on_the_results": {"notes": ["Every transition is moved up by 0.59 eV, which makes the least direct gap 4.00 eV, as in HSE06. The band gap in HSE06 is 3.96 eV, and without phonons nothing is absorbed between the two.", "The transition across r²SCAN+rVV10's least direct gap, at a point near k = (0.57, 0.17, −0.51), is weak: its Kane energy 2|p|²/m is 0.40 eV, as a mean over polarisations. The first transition at that point whose mean Kane energy is 1 eV or more lies 0.05 eV higher.", "Some polarisation reaches 1 per μm at 4.00 eV, and at 4.21 eV all of them do, a spread of 0.22 eV. The first polarisation lies nearly perpendicular to the ab plane and the last at 20° from a, 78° apart.", "Up to 11 eV, the mean ε₂, smoothed by 0.1 eV, has peaks of 4.4 at 5.5 eV, 5.4 at 6.3 eV and 3.9 at 8.4 eV."]}, "run_times": {"this_property": ["HSE06 single point with band energies (18 atoms, 18 k-points, bands at 5 k-points): 49 s on 16 vCPUs (Intel Xeon).", "r²SCAN+rVV10 single point with independent-particle optics (18 atoms, 45 k-points, 167 bands, k·p interpolation between the k-points): 88 s on 16 vCPUs (Intel Xeon).", "r²SCAN+rVV10 single point with independent-particle optics (18 atoms, 45 k-points, 1 k-point for the optics, 37 empty bands): 30 s on 16 vCPUs (Intel Xeon).", "Together these used 45 vCPU-minutes."]}}